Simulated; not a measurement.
{"formula": "PSF3", "space_group": "P2_1/c", "property": "relaxed structure and formation energy", "method": {"name": "r²SCAN+rVV10", "program": "dft", "known_error": "On crystals of molecules or chains in our tests, it missed measured formation enthalpies by 0.07 eV per atom and volumes by 3% on average; but in 131 F-rich crystals, r²SCAN+rVV10, mostly without a U, made every volume smaller than the measured one, by 6% on average. Its competing phases and elements may have used any of our builds. Put on one zero, their energies agreed within 0.13 meV per atom in nine of ten, but about one magnetic run in fifty ended in another state."}, "notes": ["The hull is built from a list of measured and predicted phases of these elements, in the same method. Most of those were relaxed by a learned potential and then loosely by DFT, which in a few left the potential's cell as it was.", "The cohesive energy is relative to free atoms, and not to free molecules.", "A label such as F1 counts that element's sites, in the structure's order.", "In a crystal of molecules, the gap in r²SCAN+rVV10 was typically 35 to 45% narrower than by G₀W₀ in our tests."], "caution": "Some of these results are doubtful; see the notes after them.", "structure": {"cell": {"a": 8.243, "b": 5.771, "c": 9.129, "beta": 123.51}, "sites": [["P", "4e", 0.2167, 0.2111, -0.0041], ["S", "4e", 0.32, 0.5825, 0.5864], ["F", "4e", 0.0182, 0.2235, 0.8191], ["F", "4e", 0.1759, 0.1279, 0.607], ["F", "4e", 0.3338, 0.1227, 0.4566]], "relaxed_in": "r²SCAN+rVV10", "before_relaxation": {"source": "a calculated one from the Alexandria database", "space_group": "P2_1/c", "cell": {"a": 8.82, "b": 6.209, "c": 9.985, "beta": 122.73}, "sites": [["P", "4e", 0.2317, 0.2035, 0.0013], ["S", "4e", 0.276, 0.5776, 0.5831], ["F", "4e", 0.0648, 0.2436, 0.8293], ["F", "4e", 0.1978, 0.116, 0.5918], ["F", "4e", 0.3809, 0.1842, 0.487]]}}, "values": {"formation_energy_eV_per_atom": -2.124, "energy_above_hull_meV_per_atom": 6, "cohesive_energy_eV_per_atom": 3.98, "band_gap_eV": 5.4, "gap_is_direct": false, "least_direct_gap_eV": 5.44, "density_g_per_cm3": 2.2, "volume_Å3_per_atom": 18.11, "magnetic_order": "none", "dimensions_of_bonding": 0, "is_polar": false, "nearest_neighbours_Å": {"P–F": 1.54, "P–S": 1.87}, "neighbours": {"P": "3 F at 1.54 Å and 1 S at 1.87 Å", "S": "1 P at 1.87 Å", "F1": "1 P at 1.54 Å", "F2": "1 P at 1.54 Å", "F3": "1 P at 1.54 Å"}, "lowest_mixture_of_other_formulas": [{"formula": "PF5", "space_group": "P6_3/mmc", "share_of_atoms": 0.72, "formation_energy_eV_per_atom": -2.827, "structure_is_from": "the Materials Project"}, {"formula": "P4S10", "space_group": "P-1", "share_of_atoms": 0.28, "formation_energy_eV_per_atom": -0.209, "structure_is_from": "the Materials Project"}], "energy_above_that_mixture_meV_per_atom": -30}, "notes_on_the_results": {"notes": ["DFT reaches this structure both by itself and after a learned potential has taken the relaxation's first steps. No distortion of lower symmetry was looked for, except any that an order of spins or orbitals brings, so the crystal may be unstable against one.", "The crystal's relaxation moved far from the starting structure.", "The strongest bonds, judged by their lengths, form separate PSF₃ groups, and the shortest contact between those is F–F at 2.78 Å.", "The formation energy is relative to black P (measured enthalpies usually start from red P or else from white P, which lies higher), orthorhombic S₈ and F₂ molecules.", "The crystal lies 6 meV per atom above another structure of this formula, one built by analogy with a form of PHSF₂, in space group P2_1/c too but with its atoms arranged differently. That structure has a formation energy of −2.130 eV per atom and 17.5 Å³ per atom, and is listed with 20 atoms in its primitive cell. It is made of separate PSF₃ molecules with the same bonds as the crystal's. On its own mesh of k-points, that structure's gap is 5.3 eV in r²SCAN+rVV10.", "No moments survive from a start with parallel spins.", "The band gap is indirect, from a point near k = (0, 0.47, 0) to Γ. The least direct gap lies at Γ. Here k is in the reciprocal axes of the conventional cell."]}, "run_times": {"relaxation_and_ground_state": ["The learned potential PET-MAD, first guess at the structure, which DFT may not use (20 atoms): 23 s on 4 vCPUs (AMD EPYC).", "r²SCAN+rVV10 single point, 2 runs (20 atoms, 24 k-points, spin-polarised): 13 to 14 s each on 16 vCPUs (Intel Xeon).", "r²SCAN+rVV10 relaxation, 4 runs (20 atoms): from 5 s (24 k-points, 5 steps) to 14 s (24 k-points, 9 steps) on 16 vCPUs, summing to 38 s.", "r²SCAN+rVV10 single point with band energies, 2 runs (20 atoms, 24 k-points): 8 s (bands at 35 k-points) and 9 s (bands at 84 k-points) on 16 vCPUs (Intel Xeon).", "Together these used 23 vCPU-minutes."]}}